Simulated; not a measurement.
{"material": "amorphous Si₅₇B₄₃ oxide", "family": "silicate glasses and oxynitrides", "design": {"base": "Si", "second": "B", "second_percent": 43, "third": null, "third_percent": 0, "fourth": null, "fourth_percent": 0, "nitrogen": 0}, "nominal_atomic_percent": {"B": 15.44, "O": 64.09, "Si": 20.47}, "method": "The learned potential PET-MAD-S 1.6 cooled 6 melts of about 103 atoms (starting temperature 4400 to 4500 K) at 120 K/ps, with its pressure corrected to DFT's, to 45% of their starting temperature, and then to 300 K in a few ps. r²SCAN+rVV10 then relaxed each glass's atoms and volume at 0 K. Springs kept the hot anions from pairing. So fast a quench leaves more disorder than a real glass has, and the composition may really crystallise or unmix. VASP then calculated the cells in r²SCAN+rVV10 at one k-point, without spin. A cell counts as relaxed if no force is over 0.15 eV/Å. A learned potential proposes how the ions follow a strain or a field, and directions in which it slides are pinned. That can leave one cell's modulus a fifth too high. The moduli are Voigt's averages, an upper bound. Neighbours are counted within 1.32 times the cation's usual distance to its three nearest anions, and their means are over the cations. The mean bond length averages each kind of bond's median. The formation energy is from the elements' crystals and molecules, whose runs had their own cutoff and k-meshes, with no correction. The electrons' responses are plain r²SCAN's. The spectrum is of independent electrons on a finer mesh, with the empty bands raised by HSE06's shift. Tauc's line is fitted where α is 30,000 to 200,000 per cm, and no gap is given where it ends well below the cells' lowest transitions. The index is at 633 nm, from ε∞ in a finite field, with that spectrum's dispersion.", "check_against_measurements": {"summary": "Against measurements on dense films and bulk glasses of oxides and oxynitrides, this method's mean error, and its root-mean-square error in a change, were: density 1% low and 5% (45 cases); Young's modulus 18% low and 21% (29 cases); index 1% high and 3% (34 cases); dielectric constant κ 3% low and 37% (76 cases); Tauc gap 13% low and 23% (31 cases, and 1 with no value). Over amorphous materials of all sorts, they were 1% high and 2% for 50 bond lengths, and 1% high and 13% for 53 coordination numbers. No formation energy or thermal conductivity was compared.", "properties": {"density": {"bar": "met", "least_change_taken_as_resolved": "12%"}, "Young's modulus": {"bar": "missed, with an error in a change of 21% (23% among films), against a bar of 11% and 64% for predicting no change", "least_change_taken_as_resolved": "26%"}, "refractive index": {"bar": "missed, with an error in a change of 4.1% among films, against a bar of 3.5% and 19% for predicting no change", "least_change_taken_as_resolved": "7%"}, "dielectric constant κ": {"bar": "missed, with an error in a change of 37% (45% among films), against a bar of 15% and 90% for predicting no change", "least_change_taken_as_resolved": "45%"}, "Tauc gap": {"bar": "missed, with an error in a change of 23%, against a bar of 9% and 39% for predicting no change", "least_change_taken_as_resolved": "26%"}, "mean bond length": {"bar": "missed, with an error in a change of 2.7% among films, against a bar of 2% and 22% for predicting no change", "least_change_taken_as_resolved": "4%"}, "mean coordination number": {"bar": "missed, with an error in a change of 13% (15% among films), against a bar of 10% and 69% for predicting no change", "least_change_taken_as_resolved": "17%"}}}, "density_g_per_cm3": {"mean": 2.032, "standard_error": 0.038, "cells": 6}, "youngs_modulus_gpa": {"mean": 43.535, "standard_error": 2.611, "cells": 6}, "refractive_index": {"mean": 1.463, "standard_error": 0.007, "cells": 4}, "static_dielectric_constant": {"mean": 3.624, "standard_error": 0.055, "cells": 4}, "tauc_gap_ev": {"mean": 8.272, "standard_error": 0.071, "cells": 4}, "mean_coordination": {"mean": 3.559, "standard_error": 0.006, "cells": 6}, "mean_bond_length_angstrom": {"mean": 1.527, "standard_error": 0.001, "cells": 6}, "formation_energy_ev_per_atom": {"mean": -2.793, "standard_error": 0.006, "cells": 6}, "reuss_lower_bound_on_youngs_modulus_gpa": 31.104, "neighbours": {"B": {"O": {"number": 2.979, "median_distance_angstrom": 1.368}}, "O": {"B": {"number": 0.722, "median_distance_angstrom": 1.368}, "Si": {"number": 1.273, "median_distance_angstrom": 1.618}}, "Si": {"O": {"number": 4.0, "median_distance_angstrom": 1.618}}}, "spectrum": {"note": "Near and below the gap it includes the defect states that so fast a quench leaves.", "photon_energy_ev": [7.3, 7.8, 8.3, 8.8, 9.3, 9.8, 10.3, 10.8, 11.3], "epsilon_2": [0.0, 0.003, 0.025, 0.162, 0.558, 1.128, 1.456, 1.587, 1.695]}, "notes_on_the_results": {"remarks": ["HSE06's highest filled and lowest empty levels at Γ, which may be a defect's, lie 7.60, 7.40, 7.26, 7.53 eV apart in the cells. It puts the six levels on each side of the gap 1.15 eV further apart, on average, than r²SCAN does.", "Tauc's line is fitted to the cells' mean r²SCAN spectrum of independent electrons, raised by that much, where α is 30,000 to 200,000 cm⁻¹. α first reaches 10,000 cm⁻¹ at 8.40 eV and 100,000 cm⁻¹ at 9.15 eV.", "The cells' own indices are 1.477, 1.459, 1.470, 1.444, and those cells' mean density is 2.079 g/cm³."]}, "run_times": ["melt and quench on the learned potential PET-MAD-S 1.6, 4 runs (103 atoms): 3,128 to 8,775 s each on 4 vCPUs (AMD EPYC, Intel Xeon).", "r²SCAN+rVV10 relaxation in VASP, 6 runs (103 atoms): 243 to 1,478 s each on 16 vCPUs (AMD EPYC, Intel Xeon).", "r²SCAN response to a field in VASP, 4 runs (103 atoms): 1,068 to 1,811 s each on 16 vCPUs (AMD EPYC).", "r²SCAN response to a field in VASP (again, by damped steps, as the Born charges had missed their sum rule), 4 runs (103 atoms): 1,287 to 3,135 s each on 16 vCPUs (AMD EPYC, Intel Xeon).", "r²SCAN+rVV10 force constants in VASP, 4 runs (103 atoms): 447 to 505 s each on 16 vCPUs (AMD EPYC, Intel Xeon).", "r²SCAN+rVV10 elastic constants in VASP, 6 runs (103 atoms): 625 to 2,068 s each on 16 vCPUs (AMD EPYC).", "HSE06 levels in VASP, 4 runs (103 atoms): 98 to 170 s each on 16 vCPUs (AMD EPYC, Intel Xeon).", "r²SCAN optical spectrum in VASP, 4 runs (103 atoms): 401 to 750 s each on 16 vCPUs (AMD EPYC, Intel Xeon).", "melt and quench on the learned potential PET-MAD-S 1.6 (with VASP's single points, to correct its pressure), 2 runs (103 atoms): 4,504 to 7,052 s each on 4 vCPUs (AMD EPYC)."]}